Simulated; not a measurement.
{"series": "SnS₂ on one layer, antiparallel, on a common lattice", "what_changes": "the lower layer", "about": "These values are gathered from the members' own records, and the series may have further members that aren't given here. A pair of members is compared in the methods that have both. The methods disagree on it if two put it in opposite orders, each by more than any stated margin, and it's otherwise too close to tell if one is within that margin. Signs are counted likewise. A percentage is null where the mean size is within the margin. Agreement between methods doesn't show that they're right.", "quantities": [{"quantity": "the size of the change in the potential's step between the two hollow stackings, in mV", "methods_and_checks": ["Plane-wave PAW DFT in VASP, for free-standing layers with static nuclei, each in its method's own structure. Any values in HSE06 or the RPA are instead single points on the r²SCAN+rVV10 structures. Each layer's type of structure is assumed, and it may never have been made in that form. r²SCAN+rVV10's steps are 10% off measured ones in bilayers and 20% in thicker stacks, for BN and dichalcogenides. It puts MoS₂'s above those of WS₂, MoSe₂ and WSe₂, where the one study of all four puts it lowest. Barriers, binding energies and gaps weren't checked against measurements, and the one wall's width that was is 51% too large. "], "members": [{"member": "GaS", "r²SCAN+rVV10": 12.5, "LDA": 17.6, "HSE06-D3(BJ)": 8.7}, {"member": "GaSe", "r²SCAN+rVV10": 10.3, "LDA": 0.6, "HSE06-D3(BJ)": 10.3}, {"member": "H-MoTe₂", "note": "In rev-vdW-DF2, rev-vdW-DF2 with spin–orbit coupling and optB86b-vdW a gap is under 0.15 eV, or closed. So small a gap is rough, since the k-mesh and the smearing can move it by a few hundredths of an eV or more. Its own record lists a doubt.", "r²SCAN+rVV10": 15.5, "LDA": 7.5, "HSE06-D3(BJ)": 27.5}, {"member": "HfS₂", "r²SCAN+rVV10": 47.2, "LDA": 92.8, "HSE06-D3(BJ)": 33.2}, {"member": "SnS₂", "r²SCAN+rVV10": 14.4, "LDA": 52.7, "HSE06-D3(BJ)": 11.3}, {"member": "ZrS₂", "r²SCAN+rVV10": 57.7, "LDA": 109.7, "HSE06-D3(BJ)": 41.5}], "agreement": {"margin": 1.0, "all methods": {"on_each_member's_sign": {"agree": 5, "disagree": 0, "too_close_to_tell": 1}, "on_each_pair's_order": {"agree": 11, "disagree": 3, "too_close_to_tell": 1}}, "LDA against r²SCAN+rVV10": {"on_each_member's_sign": {"agree": 5, "disagree": 0, "too_close_to_tell": 1}, "on_each_pair's_order": {"agree": 13, "disagree": 2}, "mean_difference": 20.6, "mean_absolute_difference_as_percent_of_the_mean_size": 100.7, "mean_absolute_difference_in_changes_between_members_as_percent_of_their_mean_size": 146.8}, "HSE06-D3(BJ) against r²SCAN+rVV10": {"on_each_member's_sign": {"agree": 6, "disagree": 0}, "on_each_pair's_order": {"agree": 13, "disagree": 1, "too_close_to_tell": 1}, "mean_difference": -4.18, "mean_absolute_difference_as_percent_of_the_mean_size": 31.2, "mean_absolute_difference_in_changes_between_members_as_percent_of_their_mean_size": 53.7}}}, {"quantity": "the barrier to sliding out of the lower hollow, in meV per cell"}, {"quantity": "the binding energy, in meV/Å²"}, {"quantity": "the spacing in the lower hollow, in Å", "methods_and_checks": ["Plane-wave PAW DFT in VASP, for free-standing layers with static nuclei, each in its method's own structure. Any values in HSE06 or the RPA are instead single points on the r²SCAN+rVV10 structures. Each layer's type of structure is assumed, and it may never have been made in that form. r²SCAN+rVV10's steps are 10% off measured ones in bilayers and 20% in thicker stacks, for BN and dichalcogenides. It puts MoS₂'s above those of WS₂, MoSe₂ and WSe₂, where the one study of all four puts it lowest. Barriers, binding energies and gaps weren't checked against measurements, and the one wall's width that was is 51% too large. "], "members": [{"member": "GaS", "r²SCAN+rVV10": 3.148, "LDA": 2.885}, {"member": "GaSe", "r²SCAN+rVV10": 3.184, "LDA": 2.888}, {"member": "H-MoTe₂", "note": "In rev-vdW-DF2, rev-vdW-DF2 with spin–orbit coupling and optB86b-vdW a gap is under 0.15 eV, or closed. So small a gap is rough, since the k-mesh and the smearing can move it by a few hundredths of an eV or more. Its own record lists a doubt.", "r²SCAN+rVV10": 3.272, "LDA": 2.974}, {"member": "HfS₂", "r²SCAN+rVV10": 3.053, "LDA": 2.811}, {"member": "SnS₂", "r²SCAN+rVV10": 3.064, "LDA": 2.772}, {"member": "ZrS₂", "r²SCAN+rVV10": 3.03, "LDA": 2.774}], "agreement": {"margin": 0.005, "all methods": {"on_each_member's_sign": {"agree": 6, "disagree": 0}, "on_each_pair's_order": {"agree": 12, "disagree": 1, "too_close_to_tell": 2}}, "LDA against r²SCAN+rVV10": {"on_each_member's_sign": {"agree": 6, "disagree": 0}, "on_each_pair's_order": {"agree": 12, "disagree": 1, "too_close_to_tell": 2}, "mean_difference": -0.275, "mean_absolute_difference_as_percent_of_the_mean_size": 8.8, "mean_absolute_difference_in_changes_between_members_as_percent_of_their_mean_size": 25.4}}}, {"quantity": "the gap in the hollow that is lower in r²SCAN+rVV10, in eV", "methods_and_checks": ["Plane-wave PAW DFT in VASP, for free-standing layers with static nuclei, each in its method's own structure. Any values in HSE06 or the RPA are instead single points on the r²SCAN+rVV10 structures. Each layer's type of structure is assumed, and it may never have been made in that form. r²SCAN+rVV10's steps are 10% off measured ones in bilayers and 20% in thicker stacks, for BN and dichalcogenides. It puts MoS₂'s above those of WS₂, MoSe₂ and WSe₂, where the one study of all four puts it lowest. Barriers, binding energies and gaps weren't checked against measurements, and the one wall's width that was is 51% too large. "], "members": [{"member": "GaS", "r²SCAN+rVV10": 1.246, "LDA": 0.906, "HSE06": 1.771}, {"member": "GaSe", "r²SCAN+rVV10": 0.848, "LDA": 0.549, "HSE06": 1.315}, {"member": "H-MoTe₂", "note": "In rev-vdW-DF2, rev-vdW-DF2 with spin–orbit coupling and optB86b-vdW a gap is under 0.15 eV, or closed. So small a gap is rough, since the k-mesh and the smearing can move it by a few hundredths of an eV or more. Its own record lists a doubt.", "r²SCAN+rVV10": 0.196, "LDA": 0.183, "HSE06": 0.499}, {"member": "HfS₂", "r²SCAN+rVV10": 1.59, "LDA": 1.063, "HSE06": 2.123}, {"member": "SnS₂", "r²SCAN+rVV10": 1.828, "LDA": 1.303, "HSE06": 2.334}, {"member": "ZrS₂", "r²SCAN+rVV10": 1.498, "LDA": 0.973, "HSE06": 1.986}]}]}